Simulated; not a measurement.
{"formula": "Na3Np3PuS8", "space_group": "R-3m", "property": "plasma frequency and Fermi velocity", "method": {"name": "r²SCAN", "program": "The DFT code and BoltzTraP2 26.3.1", "known_error": "In our tests on 28 metals, its plasma frequencies missed the measured ones by 13% in the median and were mostly too high, most of all in the magnets Fe and FeSn, at 1.7 and 2.6 times the measured."}, "notes": ["BoltzTraP2 interpolated the bands from 189 irreducible k-points. The sums over the Fermi surface are at 300 K, without spin–orbit coupling. The plasma frequency is Drude's, unscreened. All electrons are taken to have one mean free path λ, which isn't calculated. Correlations that make electrons heavier are left out.", "In reality an actinide's 5f bands are much changed by spin–orbit coupling and by correlation, which are left out, so these figures are only a rough guide wherever those bands reach the Fermi level.", "These are the figures of the magnetic order that is given, and can change much with that order.", "The remaining notes are on the crystal's structure and ground state.", "A partly filled 5f shell has several states in r²SCAN, and a calculation can end in one that is up to 0.1 eV per atom above the lowest, with another gap and another ranking of the magnetic orders.", "The ground state's moments on neptunium and plutonium are the spins alone, without the orbital moments that spin–orbit coupling brings. The real moments on neptunium and plutonium, and their order, may be quite different, or they may vanish.", "r²SCAN puts the filled 5f levels of neptunium and plutonium too high and the empty ones too low, which can close a gap, and then makes its magnetic order unreliable.", "r²SCAN can give a metal moments that are too large, or that the real one lacks, and can choose the wrong order."], "caution": "Some of these results are doubtful; see the notes after them.", "structure": {"cell": {"a": 8.16, "c": 19.749}, "sites": [["Na", "9d", 0.5, 0, 0.5], ["Np", "9e", 0.5, 0, 0], ["Pu", "3a", 0, 0, 0], ["S", "6c", 0, 0, 0.2558], ["S", "18h", 0.1689, 0.8311, 0.5925]], "relaxed_in": "r²SCAN", "starting_structure": "a calculated one from the Alexandria database"}, "values": {"plasma_frequency_eV": 0.96, "rms_fermi_velocity_1e5_m_per_s": 1.22, "resistivity_times_mean_free_path_1e-16_ohm_m2": 77.1, "lowest_plasma_frequency_eV": 0.18, "highest_plasma_frequency_eV": 1.16, "resistivity_times_mean_free_path_along_best_axis_1e-16_ohm_m2": 52.4, "resistivity_times_mean_free_path_along_worst_axis_1e-16_ohm_m2": null, "spin_polarisation_of_current_percent": 100}, "ground_state": {"method": "r²SCAN", "program": "dft", "energy_above_hull_meV_per_atom": 29, "magnetic_order": "ferromagnetic", "kind_of_order_is_decided_in_this_method": false}, "notes_on_the_results": {"notes": ["The plasma frequency is 1.16 eV in the ab plane and 0.18 along c, with a root mean square of 0.96.", "The resistivity times λ is 52.4 × 10⁻¹⁶ Ω m² in the ab plane and 1400 along c, with a harmonic mean of 77.1. A product of over 999 isn't given as a value, since it is only rough, and the k-mesh's noise can make it far too low.", "The mean plasma frequency is 0.96 eV for the majority spin and 0.00 eV for the minority spin, which add in squares. In these sums the two spins have 0.59 and 0.00 states per eV and atom. With one relaxation time, the current's spin polarisation is 100%, in favour of the majority spin.", "A plasma frequency under 0.2 eV may be mostly the k-mesh's noise.", "The remaining notes are on the crystal's structure and ground state.", "The magnetic order is undecided, since the runs disagree on how the lowest states rank."]}, "run_times": {"this_property": ["r²SCAN single point with band energies, 5 runs (15 atoms, 6×6×6 k-mesh, spin-polarised): from 8.0 min (bands at 32 k-points) to 11 min (bands at 189 k-points) on 16 vCPUs (Intel Xeon), summing to 51 min.", "BoltzTraP2, band interpolation and Boltzmann transport, 3 runs (15 atoms, 8 bands): from 2 s (32 irreducible k-points) to 3 s (189 irreducible k-points) on 4 vCPUs (AMD EPYC), summing to 8 s.", "Together these used 14 vCPU-hours."]}}